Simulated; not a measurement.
{"material": "Au(111) on NbB(010) (CrB structure)", "family": "metal films on borides", "design": {"metal": "Au(111)", "substrate": "NbB(010)"}, "interface": "Au(111) on NbB(010) (CrB structure)", "metal_structure": "fcc", "model": "A clean film on a clean face, at 0 K. It is strained to a common cell with at least six of its atoms to a layer, and never to a smaller one or a multiple of that, even where the two lattices match, so it usually meets the face at many different sites. The work of adhesion is the work to part them, or twice the metal's surface energy if that is less. The contact angle follows from it by the Young–Dupré equation.", "method": "r²SCAN+rVV10 with PAW at 450 eV, in the DFT code. The learned potential PET-MAD searched for the face's reconstruction and the film's placing, and DFT relaxed the lowest that it found, with the ceramic's lower half held and the film's outer layers rigid. There is no dipole correction. Each material's crystal and surface energy, and an insulator's band edges, were calculated once beforehand, and aren't among this design's timed runs.", "check_against_measurements": {"summary": "The work of adhesion was compared with published wetting, mostly read at second hand (Samsonov 1973, Passerone 2006 and 2007, and others). Nearly all is of liquid drops, whose works were divided by 0.78, the median ratio of the liquids' measured tensions to the calculated surface energies. On 18 pairs, changes were 1.21 J/m² off, against 1.36 for predicting none. All 18 were calculated to wet fully, though 13 were measured at over 90°, perhaps on oxidised faces. Each value is then twice the metal's surface energy, whatever the substrate. With one disputed pair, Cu on TiB₂, the method is no better than predicting no change. The height is unchecked. Those pairs are all on TiB₂, ZrB₂ and HfB₂, so the other borides are unchecked, as are films of Sb, Bi and compounds.", "properties": {"work of adhesion": {"bar": "missed, with an error in a change of 1.21 J/m² where at most 0.45 was allowed, and 55% of signs right where 80% were needed", "least_change_taken_as_resolved": "1.3 J/m²"}}}, "work_of_adhesion_J_per_m2": 2.45, "work_to_part_J_per_m2": 3.52, "work_to_part_before_sides_relax_J_per_m2": 3.77, "work_to_part_by_PET_MAD_J_per_m2": 2.77, "given_back_as_sides_relax_J_per_m2": {"film": 0.16, "ceramic": 0.09}, "contact_angle_degrees": 0, "metal_surface_energy_J_per_m2": 1.22, "ceramic_surface_energy_mean_of_both_faces_J_per_m2": 3.72, "first_layer_above_highest_ceramic_atom_angstrom": 2.34, "first_layer_to_nearest_ceramic_atom": {"Au–Nb": {"least_angstrom": 2.72, "mean_angstrom": 2.78, "film_atoms": 12, "film_atoms_near_the_least": 12, "near_means_within_angstrom": 0.35}, "Au–B": {"least_angstrom": 2.68, "mean_angstrom": 3.46, "film_atoms": 12, "film_atoms_near_the_least": 2, "near_means_within_angstrom": 0.35}}, "in_the_top_angstrom_of_a_cell_of_the_bare_face": "1 Nb and 1 B", "area_angstrom2": 83.3, "film_principal_strains": [0.004, -0.05], "angle_as_laid_between_film_shortest_in_plane_bond_and_face_shortest_repeat_degrees": 22.6, "k_mesh": [4, 2, 1], "crystals": ["NbB is indexed in Cmcm, with a = 3.293 Å, b = 8.729 Å, c = 3.163 Å, as DFT relaxed it. It started from the Crystallography Open Database's entry 1511254, which PET-MAD relaxed first."], "structure_relaxed_by_PET_MAD": {"cell_angstrom": [[-6.586, 3.163, 0.0], [-6.586, -9.489, 0.0], [0.0, 0.0, 27.787]], "elements": ["Nb", "Nb", "Nb", "Nb", "Nb", "Nb", "Nb", "Nb", "B", "B", "B", "B", "B", "B", "B", "B", "B", "B", "B", "B", "B", "B", "B", "B", "Nb", "Nb", "Nb", "Nb", "Nb", "Nb", "Nb", "Nb", "Nb", "Nb", "Nb", "Nb", "Nb", "Nb", "Nb", "Nb", "B", "B", "B", "B", "B", "B", "B", "B", "B", "B", "B", "B", "B", "B", "B", "B", "Nb", "Nb", "Nb", "Nb", "Nb", "Nb", "Nb", "Nb", "Au", "Au", "Au", "Au", "Au", "Au", "Au", "Au", "Au", "Au", "Au", "Au", "Au", "Au", "Au", "Au", "Au", "Au", "Au", "Au", "Au", "Au", "Au", "Au", "Au", "Au", "Au", "Au", "Au", "Au", "Au", "Au", "Au", "Au", "Au", "Au", "Au", "Au", "Au", "Au", "Au", "Au", "Au", "Au", "Au", "Au", "Au", "Au"], "positions_angstrom": [[-6.586, -3.955, 5.5], [-9.879, -3.955, 5.5], [-3.293, -0.792, 5.5], [-6.586, -0.792, 5.5], [-3.293, -3.955, 5.5], [-6.586, -7.118, 5.5], [-9.879, -7.118, 5.5], [-6.586, 2.371, 5.5], [-8.233, -5.536, 6.255], [-11.526, -5.536, 6.255], [-4.94, -2.373, 6.255], [-8.233, -2.373, 6.255], [-4.94, -5.536, 6.255], [-1.647, 0.79, 6.255], [-4.94, 0.79, 6.255], [-8.233, 0.79, 6.255], [-8.232, -3.954, 7.205], [-11.526, -3.954, 7.205], [-4.939, -0.791, 7.205], [-8.232, -0.791, 7.205], [-4.939, -3.954, 7.205], [-8.232, -7.117, 7.205], [-4.939, 2.372, 7.205], [-1.646, -0.791, 7.205], [-6.586, -5.535, 7.985], [-9.879, -5.535, 7.985], [-3.293, -2.372, 7.985], [-6.586, -2.372, 7.985], [-9.879, -2.372, 7.985], [-6.586, -8.698, 7.985], [-3.293, 0.791, 7.985], [-6.586, 0.791, 7.985], [-8.236, -3.956, 9.842], [-4.952, -7.118, 9.84], [-4.93, -0.784, 9.818], [-8.234, -0.787, 9.823], [-4.946, -3.953, 9.84], [-8.245, -7.112, 9.849], [-4.935, 2.374, 9.848], [-1.63, -0.789, 9.831], [-6.604, -5.532, 10.642], [-9.898, -5.536, 10.647], [-3.275, -2.371, 10.604], [-6.593, -2.371, 10.614], [-9.88, -2.37, 10.608], [-6.597, -8.699, 10.632], [-3.283, 0.794, 10.624], [-6.569, 0.792, 10.619], [-6.598, -3.949, 11.555], [-9.9, -3.958, 11.564], [-3.261, -0.798, 11.534], [-6.572, -0.787, 11.526], [-3.29, -3.944, 11.533], [-6.612, -7.11, 11.576], [-9.884, -7.115, 11.585], [-6.575, 2.358, 11.566], [-8.263, -5.502, 12.433], [-11.573, -5.514, 12.43], [-4.923, -2.31, 12.332], [-8.251, -2.341, 12.387], [-4.928, -5.553, 12.367], [-1.646, 0.75, 12.426], [-4.9, 0.726, 12.415], [-8.2, 0.759, 12.399], [-9.029, -3.361, 14.876], [-12.996, -0.642, 14.12], [-10.119, -0.709, 14.232], [-10.642, -5.687, 14.966], [-14.495, -2.869, 15.078], [-11.753, -3.082, 15.002], [-12.512, -7.998, 14.822], [-16.31, -5.094, 14.746], [-13.428, -5.401, 14.831], [-14.026, -10.449, 14.739], [-17.943, -7.529, 14.837], [-15.242, -7.681, 14.862], [-10.351, -2.296, 17.388], [-7.616, -2.581, 17.327], [-11.483, 0.295, 17.23], [-12.036, -4.713, 17.434], [-9.275, -4.953, 17.455], [-13.097, -2.034, 17.439], [-13.693, -7.097, 17.392], [-10.946, -7.368, 17.393], [-14.79, -4.478, 17.429], [-15.34, -9.452, 17.28], [-12.602, -9.722, 17.362], [-16.447, -6.831, 17.396], [-11.696, -1.349, 19.92], [-8.952, -1.612, 19.92], [-6.208, -1.876, 19.92], [-13.343, -3.721, 19.92], [-10.598, -3.985, 19.92], [-7.854, -4.248, 19.92], [-14.989, -6.093, 19.92], [-12.245, -6.357, 19.92], [-9.501, -6.62, 19.92], [-16.636, -8.466, 19.92], [-13.892, -8.729, 19.92], [-11.147, -8.993, 19.92], [-9.135, -3.282, 22.288], [-12.977, -0.382, 22.288], [-10.233, -0.646, 22.288], [-10.782, -5.654, 22.288], [-14.623, -2.755, 22.288], [-11.879, -3.018, 22.288], [-12.428, -8.026, 22.288], [-16.27, -5.127, 22.288], [-13.526, -5.39, 22.288], [-14.074, -10.398, 22.288], [-17.916, -7.499, 22.288], [-15.172, -7.763, 22.288]]}, "structure_relaxed_by_DFT": {"cell_angstrom": [[-6.586, 3.163, 0.0], [-6.586, -9.489, 0.0], [0.0, 0.0, 27.787]], "elements": ["Nb", "Nb", "Nb", "Nb", "Nb", "Nb", "Nb", "Nb", "B", "B", "B", "B", "B", "B", "B", "B", "B", "B", "B", "B", "B", "B", "B", "B", "Nb", "Nb", "Nb", "Nb", "Nb", "Nb", "Nb", "Nb", "Nb", "Nb", "Nb", "Nb", "Nb", "Nb", "Nb", "Nb", "B", "B", "B", "B", "B", "B", "B", "B", "B", "B", "B", "B", "B", "B", "B", "B", "Nb", "Nb", "Nb", "Nb", "Nb", "Nb", "Nb", "Nb", "Au", "Au", "Au", "Au", "Au", "Au", "Au", "Au", "Au", "Au", "Au", "Au", "Au", "Au", "Au", "Au", "Au", "Au", "Au", "Au", "Au", "Au", "Au", "Au", "Au", "Au", "Au", "Au", "Au", "Au", "Au", "Au", "Au", "Au", "Au", "Au", "Au", "Au", "Au", "Au", "Au", "Au", "Au", "Au", "Au", "Au", "Au", "Au"], "positions_angstrom": [[-6.586, -3.955, 5.5], [-9.879, -3.955, 5.5], [-3.293, -0.792, 5.5], [-6.586, -0.792, 5.5], [-3.293, -3.955, 5.5], [-6.586, -7.118, 5.5], [-9.879, -7.118, 5.5], [-6.586, 2.371, 5.5], [-8.233, -5.536, 6.255], [-11.526, -5.536, 6.255], [-4.94, -2.373, 6.255], [-8.233, -2.373, 6.255], [-4.94, -5.536, 6.255], [-1.647, 0.79, 6.255], [-4.94, 0.79, 6.255], [-8.233, 0.79, 6.255], [-8.232, -3.954, 7.205], [-11.526, -3.954, 7.205], [-4.939, -0.791, 7.205], [-8.232, -0.791, 7.205], [-4.939, -3.954, 7.205], [-8.232, -7.117, 7.205], [-4.939, 2.372, 7.205], [-1.646, -0.791, 7.205], [-6.586, -5.535, 7.985], [-9.879, -5.535, 7.985], [-3.293, -2.372, 7.985], [-6.586, -2.372, 7.985], [-9.879, -2.372, 7.985], [-6.586, -8.698, 7.985], [-3.293, 0.791, 7.985], [-6.586, 0.791, 7.985], [-8.238, -3.953, 9.873], [-4.954, -7.114, 9.869], [-4.927, -0.788, 9.852], [-8.228, -0.787, 9.858], [-4.944, -3.951, 9.868], [-8.242, -7.109, 9.883], [-4.936, 2.372, 9.884], [-1.631, -0.795, 9.865], [-6.6, -5.532, 10.651], [-9.903, -5.534, 10.658], [-3.274, -2.369, 10.618], [-6.587, -2.366, 10.624], [-9.878, -2.371, 10.619], [-6.597, -8.696, 10.639], [-3.282, 0.794, 10.635], [-6.563, 0.794, 10.645], [-6.592, -3.947, 11.55], [-9.895, -3.953, 11.565], [-3.261, -0.793, 11.538], [-6.576, -0.781, 11.538], [-3.292, -3.945, 11.526], [-6.612, -7.111, 11.576], [-9.884, -7.115, 11.586], [-6.572, 2.365, 11.57], [-8.261, -5.482, 12.434], [-11.59, -5.489, 12.45], [-4.923, -2.301, 12.361], [-8.238, -2.336, 12.402], [-4.93, -5.555, 12.382], [-1.644, 0.748, 12.436], [-4.88, 0.701, 12.452], [-8.213, 0.758, 12.423], [-9.027, -3.424, 14.856], [-12.966, -0.646, 14.215], [-10.129, -0.728, 14.32], [-10.6, -5.726, 14.976], [-14.481, -2.933, 15.068], [-11.751, -3.143, 15.003], [-12.49, -8.044, 14.88], [-16.298, -5.161, 14.8], [-13.388, -5.446, 14.837], [-14.027, -10.466, 14.767], [-17.922, -7.539, 14.887], [-15.202, -7.701, 14.92], [-10.351, -2.303, 17.341], [-7.622, -2.587, 17.272], [-11.488, 0.286, 17.208], [-12.035, -4.728, 17.409], [-9.264, -4.961, 17.428], [-13.091, -2.039, 17.393], [-13.708, -7.093, 17.394], [-10.955, -7.371, 17.375], [-14.796, -4.494, 17.395], [-15.35, -9.454, 17.257], [-12.62, -9.732, 17.361], [-16.468, -6.838, 17.4], [-11.697, -1.339, 19.8], [-8.952, -1.602, 19.8], [-6.208, -1.866, 19.8], [-13.343, -3.711, 19.8], [-10.599, -3.975, 19.8], [-7.855, -4.238, 19.8], [-14.99, -6.083, 19.8], [-12.246, -6.347, 19.8], [-9.501, -6.61, 19.8], [-16.636, -8.456, 19.8], [-13.892, -8.719, 19.8], [-11.148, -8.983, 19.8], [-9.135, -3.272, 22.167], [-12.977, -0.372, 22.167], [-10.233, -0.636, 22.167], [-10.782, -5.644, 22.167], [-14.624, -2.745, 22.167], [-11.88, -3.008, 22.167], [-12.428, -8.016, 22.167], [-16.27, -5.117, 22.167], [-13.526, -5.38, 22.167], [-14.075, -10.388, 22.167], [-17.917, -7.489, 22.167], [-15.173, -7.753, 22.167]]}, "work_of_adhesion_is_capped": "The calculated work to part is larger than the metal's own work of cohesion, so the work of adhesion is the latter. The work to part is the interface's, and a margin of under about 0.1 J/m² doesn't settle which would break first.", "run_times": ["search of a film's placings with PET-MAD (112 atoms): 45 s on 16 vCPUs (Intel Xeon).", "r²SCAN+rVV10 relaxation of a slab, 5 runs (48 to 112 atoms): 56 to 336 s each on 16 vCPUs (AMD EPYC, Intel Xeon)."]}